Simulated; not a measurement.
{"formula": "InAlP2", "space_group": "P-4m2", "property": "a dopant's or impurity's charge states, levels and formation energy", "of": {"defect": "Re on In's site"}, "series": ["Guests on In's site in InAlP2 (P-4m2)", "Re on In's site in different crystals"], "results": {"r²SCAN": {"method": {"name": "r²SCAN supercell at one k-point, searched from several starting structures in PBEsol, corrected for its size, and set against HSE06's band edges, with the energies of the states that are stable or nearly so from a larger supercell of 96 atoms", "program": "VASP 6.6.1 for the supercells and the alignment of the band edges, and our DFT code for the host's permittivities, gap in HSE06 and competing phases, with our own scripts for the search, the relaxations and the size correction", "known_error": "As it's run here, against 33 measured levels of 4d and 5d metals on a site (21 in Si or Ge), this method was 0.18 eV off on average, or 14% of the gap (35% at worst), and mostly too high, where guessing mid-gap is 26% off. Any that it didn't find in the gap (5) count as at its edge. That passed our mark. The tests of the method as it's run here weren't blind: the calculation, and our rules for which values count, were refined after results on those cases had been seen, though nothing was fitted to them. Formation energies were checked only for 8 interstitial 3d metals in Si, and were 0.43 eV (16%) from measured ones on average, and mostly too low.", "formation_energies": "They are VASP's, all lowered by 0.02 eV, which is our DFT code's difference from it on single points at a charge of 0, each with its own elements. That is because VASP's PAW files here are lighter."}, "values": {"host_band_gap_in_HSE06_eV": 2.27, "stable_charges": [2, 1, 0, -1], "transition_levels": [{"charges": "+2/+1", "above_valence_band_eV": 0.27, "below_conduction_band_eV": 2.0}, {"charges": "+1/0", "above_valence_band_eV": 0.84, "below_conduction_band_eV": 1.43}, {"charges": "0/-1", "above_valence_band_eV": 1.93, "below_conduction_band_eV": 0.33}], "formation_energy_with_fermi_level_at_valence_band_top_eV": {"+3": 2.07, "+2": 1.54, "+1": 1.81, "0": 2.65, "-1": 4.58, "-2": 7.11, "-3": 10.06}, "formation_energy_with_fermi_level_in_mid_gap_eV": 2.65, "growth_for_these_energies": {"favours_the_defect": "most", "chemical_potentials_from_elements_at_0_K_eV": {"Re": -0.13, "In": -0.1}, "in_equilibrium_with": ["the phases into which the crystal would decompose, in its place", "solid Re₂P from the Materials Project", "solid InP from the Materials Project", "solid Re₃P₄ from the Materials Project"]}, "unpaired_electrons": {"+2": 2, "+1": 1, "0": 0, "-1": 1}, "capture_of_a_carrier": {"charge_before": 1, "captures": "electron", "zero_phonon_line_eV": 1.43, "relaxation_energy_eV": 0.13, "mean_phonon_energy_meV": null, "huang_rhys_factor": null, "classical_barrier_to_nonradiative_capture_eV": null, "emission_peak_if_radiative_eV": 1.3, "emission_width_at_300_K_eV": 0.19}}, "bader_charges": {"method": "Bader's partition of r²SCAN's density in our DFT code, on VASP's structures and spins, in units of e. They are usually much smaller than formal charges.", "by_the_cell's_charge": {"+2": {"guest": 0.74, "atom_that_it_replaces": 0.97, "nearest_neighbours": [{"element": "P", "count": 4, "mean_charge": -1.25, "in_the_perfect_crystal": -1.58}]}, "+1": {"guest": 0.66, "atom_that_it_replaces": 0.97, "nearest_neighbours": [{"element": "P", "count": 4, "mean_charge": -1.35, "in_the_perfect_crystal": -1.58}]}, "0": {"guest": 0.57, "atom_that_it_replaces": 0.97, "nearest_neighbours": [{"element": "P", "count": 4, "mean_charge": -1.41, "in_the_perfect_crystal": -1.58}]}, "−1": {"guest": 0.47, "atom_that_it_replaces": 0.97, "nearest_neighbours": [{"element": "P", "count": 4, "mean_charge": -1.48, "in_the_perfect_crystal": -1.58}]}}}, "second_code": {"method": "Our DFT code repeated the stable states in r²SCAN as single points on VASP's structures and spins, with its own PAW files and its own energies of the elements. It then searched each for a lower electronic state, with the spin free and the atoms held. The structures, the band edges, any change in a larger supercell and any hydrogen-like estimate are taken from the first calculation, so those aren't checked.", "levels_above_valence_band": {"(+2/+1)": {"VASP_eV": 0.27, "dft_eV": 0.28, "difference_as_percent_of_the_gap": 0.7}, "(+1/0)": {"VASP_eV": 0.84, "dft_eV": 0.85, "difference_as_percent_of_the_gap": 0.5}, "(0/−1)": {"VASP_eV": 1.93, "dft_eV": 1.93, "difference_as_percent_of_the_gap": 0.0}}, "formation_energy_from_the_elements_in_mid_gap": {"VASP_eV": 2.64, "dft_eV": 2.62, "difference_as_percent": -0.7}, "search_by_charge": {"+2": "It found no state more than 0.05 eV lower.", "+1": "It found no state more than 0.05 eV lower.", "0": "It found no state more than 0.05 eV lower.", "−1": "It found no state more than 0.05 eV lower."}}, "g0w0": {"method": "Our DFT code ran G₀W₀ from r²SCAN, without spin–orbit coupling, on the host's own cell, with a k-mesh of 4×4×3, and on the defect's closed shells, with the supercell's 48 sites and one k-point. A closed shell's quasiparticle gives the level with the atoms held, and our own code corrects that for the cell's size, taking its charge as a point. VASP's energy of the relaxation that follows is added where an electron leaves, and subtracted where one arrives. A level that takes several electrons at once is the mean of its steps. These levels weren't converged in the cell's size or checked against measurements, and a d or f level can depend strongly on the functional from which G₀W₀ starts.", "host's_gap_eV": 2.49, "levels": {"(+1/0)": {"r²SCAN's_level_as_percent_of_HSE06's_gap": 37, "G₀W₀'s_level_above_its_valence_band_eV": 0.97, "as_percent_of_its_gap": 39, "steps": [{"from_charge": 0, "to_charge": 1, "G₀W₀'s_level_with_the_atoms_held_eV": 0.78, "r²SCAN's_relaxation_energy_eV": 0.1, "change_in_a_larger_supercell_eV": 0.09}]}, "(0/−1)": {"r²SCAN's_level_as_percent_of_HSE06's_gap": 85, "G₀W₀'s_level_above_its_valence_band_eV": 2.02, "as_percent_of_its_gap": 81, "steps": [{"from_charge": 0, "to_charge": -1, "G₀W₀'s_level_with_the_atoms_held_eV": 2.14, "r²SCAN's_relaxation_energy_eV": 0.17, "change_in_a_larger_supercell_eV": 0.06}]}}}}, "HSE06": {"method": {"name": "HSE06 supercell at one k-point, with the atoms relaxed from where r²SCAN left them after a search in PBEsol, and corrected for its size, with r²SCAN's changes of energy in a larger supercell of 96 atoms", "program": "Our DFT code, after the semilocal runs in VASP 6.6.1, with our own scripts for the search, the relaxations and the size correction", "known_error": "As it's run here, against 33 measured levels of 4d and 5d metals on a site (21 in Si or Ge), this method was 0.12 eV off on average, or 10% of the gap (32% at worst), and mostly too high, where guessing mid-gap is 26% off. Any that it didn't find in the gap (6) count as at its edge. That passed our mark. The tests of the method as it's run here weren't blind: the calculation, and our rules for which values count, were refined after results on those cases had been seen, though nothing was fitted to them."}, "values": {"host_band_gap_eV": 2.27, "stable_charges": [2, 1, 0, -1], "transition_levels": [{"charges": "+2/+1", "above_valence_band_eV": 0.13, "below_conduction_band_eV": 2.13}, {"charges": "+1/0", "above_valence_band_eV": 0.78, "below_conduction_band_eV": 1.49}, {"charges": "0/-1", "above_valence_band_eV": 1.91, "below_conduction_band_eV": 0.36}], "capture_of_a_carrier": {"charge_before": 1, "captures": "electron", "zero_phonon_line_eV": 1.49, "relaxation_energy_eV": 0.11, "mean_phonon_energy_meV": null, "huang_rhys_factor": null, "classical_barrier_to_nonradiative_capture_eV": null, "emission_peak_if_radiative_eV": 1.38, "emission_width_at_300_K_eV": 0.17}}}, "DD-RSH-CAM": {"method": {"name": "DD-RSH-CAM supercell at one k-point, with the atoms relaxed from where r²SCAN left them after a search in PBEsol, and corrected for its size, with r²SCAN's changes of energy in a larger supercell of 96 atoms", "program": "Our DFT code, after the semilocal runs in VASP 6.6.1, with our own scripts for the search, the relaxations and the size correction", "known_error": "As it's run here, against 31 measured levels of 4d and 5d metals on a site (21 in Si or Ge), this method was 0.17 eV off on average, or 13% of the gap (32% at worst), and mostly too high, where guessing mid-gap is 25% off. Any that it didn't find in the gap (6) count as at its edge. That passed our mark. It gave no value for 2 more. The tests of the method as it's run here weren't blind: the calculation, and our rules for which values count, were refined after results on those cases had been seen, though nothing was fitted to them."}, "values": {"host_band_gap_eV": 2.38, "stable_charges": [2, 1, 0, -1], "transition_levels": [{"charges": "+2/+1", "above_valence_band_eV": 0.22, "below_conduction_band_eV": 2.15}, {"charges": "+1/0", "above_valence_band_eV": 0.85, "below_conduction_band_eV": 1.53}, {"charges": "0/-1", "above_valence_band_eV": 1.98, "below_conduction_band_eV": 0.39}], "capture_of_a_carrier": {"charge_before": 1, "captures": "electron", "zero_phonon_line_eV": 1.53, "relaxation_energy_eV": 0.1, "mean_phonon_energy_meV": null, "huang_rhys_factor": null, "classical_barrier_to_nonradiative_capture_eV": null, "emission_peak_if_radiative_eV": 1.43, "emission_width_at_300_K_eV": 0.17}}}}, "agreement": "The functionals r²SCAN, HSE06 and DD-RSH-CAM agree that this defect can turn positive (a donor level) or negative (an acceptor level), and that it is stable at a charge of +2, +1, 0 and −1. A level counts here however deep it is, and needn't dope the crystal. Of the levels that can be compared, (+2/+1) differs most: r²SCAN, HSE06 and DD-RSH-CAM put it 12%, 6% and 9% of the way up their gaps, and differ by 6% of the gap. These results aren't independent: the hybrids start from r²SCAN's structures and spins, or from each other's, and try no other charge, and r²SCAN takes HSE06's band edges.", "formation_energy_from_the_elements_in_mid_gap": {"about": "The guest comes from its element at 0 K, and any atom that it replaces returns to its own, so no compound limits their chemical potentials. The Fermi level is in the middle of HSE06's gap, and each method has its own lowest charge there. The elements have r²SCAN's structures and magnetic orders in each method, but for weak moments and moves worth under 0.05 eV, and any change that r²SCAN found in a larger supercell is added in each. Unless it's noted otherwise, the r²SCAN and rev-vdW-DF2 values are VASP's, shifted by our DFT code's difference from it on single points in r²SCAN. The HSE06 value comes from the same code and supercells as its levels, with no dispersion forces. The rev-vdW-DF2 value comes from single points in VASP on r²SCAN's structures and spins, at each charge within 0.5 eV of the lowest in r²SCAN. HSE06's and rev-vdW-DF2's formation energies haven't been checked against measurements. HSE06's value rests on elemental Re, and a hybrid is poorly suited to a metal with partly filled d bands.", "r²SCAN": {"program": "VASP, shifted towards our DFT code", "charge": 0, "energy_eV": 2.62}, "HSE06": {"program": "our DFT code", "charge": 0, "energy_eV": 2.6, "by_charge_with_fermi_level_at_valence_band_top_eV": {"+2": 1.69, "+1": 1.82, "0": 2.6, "−1": 4.51}}, "rev-vdW-DF2": {"program": "VASP, shifted towards our DFT code", "charge": 0, "energy_eV": 2.45}, "agreement": {"on_the_sign": "they agree", "spread_eV": 0.17, "spread_as_percent_of_the_mean_size": 7}}, "explaining_quantities": {"about": "These are for the first supercell, and the charges that came out stable, except those whose energy is only an estimate. Each functional relaxes from the last one's structure, and stops once it's predicted to gain under 8 meV more (16 in r²SCAN, after its first step), so distances may be a few hundredths of an Å off its own minimum, or still the last one's. One k-point can split bonds that should be equal, by as much as 6% for a soft centre in a narrow gap, and so a splitting of that size doesn't show a real distortion. A guest's move off its site may be false too. Orbitals are Kohn–Sham ones at the supercell's one k-point, which misses the band edges, and count from that functional's own valence-band top with no correction for the cell's charge, so they aren't transition levels. The nearest atoms needn't all be bonded.", "host_band_edges_on_r²SCAN's_structure_with_the_mean_potentials_aligned": {"r²SCAN": {"valence_band_top_eV": 0.0, "conduction_band_bottom_eV": 1.92}, "HSE06": {"valence_band_top_eV": -0.27, "conduction_band_bottom_eV": 2.0}}, "host_static_permittivity_in_r²SCAN_principal_values": [10.9, 10.9, 11.0], "r²SCAN": {"moments_and_shares": "within VASP's atomic spheres", "nearest_atoms_of_the_replaced_atom_Å": {"P": [2.54, 2.54, 2.54, 2.54]}, "by_charge": {"+2": {"nearest_atoms_Å": {"P": [2.32, 2.33, 2.33, 2.33]}, "guest_off_its_site_Å": 0.02, "largest_move_of_a_host_atom_Å": 0.23, "the_cell's_moment_μB": 2, "moment_on_the_guest_μB": 1.33, "highest_filled_orbital": {"eV": -0.29, "percent_on_the_guest": 38}, "lowest_empty_orbital": {"eV": 0.46, "percent_on_the_guest": 75}}, "+1": {"nearest_atoms_Å": {"P": [2.33, 2.33, 2.33, 2.33]}, "guest_off_its_site_Å": 0.01, "largest_move_of_a_host_atom_Å": 0.22, "the_cell's_moment_μB": 1, "moment_on_the_guest_μB": 0.66, "highest_filled_orbital": {"eV": 0.33, "percent_on_the_guest": 75}, "lowest_empty_orbital": {"eV": 0.69, "percent_on_the_guest": 66}}, "0": {"nearest_atoms_Å": {"P": [2.33, 2.33, 2.34, 2.34]}, "guest_off_its_site_Å": 0.01, "largest_move_of_a_host_atom_Å": 0.21, "the_cell's_moment_μB": 0, "highest_filled_orbital": {"eV": 0.58, "percent_on_the_guest": 66}, "lowest_empty_orbital": {"eV": 1.57, "percent_on_the_guest": 60}}, "-1": {"nearest_atoms_Å": {"P": [2.33, 2.33, 2.34, 2.34]}, "guest_off_its_site_Å": 0.02, "largest_move_of_a_host_atom_Å": 0.22, "the_cell's_moment_μB": 1, "moment_on_the_guest_μB": 0.45, "highest_filled_orbital": {"eV": 1.4, "percent_on_the_guest": 62}, "lowest_empty_orbital": {"eV": 1.83, "percent_on_the_guest": 54}}}}, "HSE06": {"moments_and_shares": "Hirshfeld's and Voronoi's, in our DFT code", "nearest_atoms_of_the_replaced_atom_Å": {"P": [2.54, 2.54, 2.54, 2.54]}, "by_charge": {"+2": {"nearest_atoms_Å": {"P": [2.31, 2.31, 2.31, 2.31]}, "guest_off_its_site_Å": 0.02, "largest_move_of_a_host_atom_Å": 0.25, "the_cell's_moment_μB": 2, "moment_on_the_guest_μB": 1.27, "highest_filled_orbital": {"eV": -0.36, "percent_on_the_guest": 18}, "lowest_empty_orbital": {"eV": 0.91, "percent_on_the_guest": 45}}, "+1": {"nearest_atoms_Å": {"P": [2.32, 2.32, 2.32, 2.32]}, "guest_off_its_site_Å": 0.01, "largest_move_of_a_host_atom_Å": 0.23, "the_cell's_moment_μB": 1, "moment_on_the_guest_μB": 0.63, "highest_filled_orbital": {"eV": 0.1, "percent_on_the_guest": 44}, "lowest_empty_orbital": {"eV": 1.17, "percent_on_the_guest": 43}}, "0": {"nearest_atoms_Å": {"P": [2.31, 2.31, 2.32, 2.32]}, "guest_off_its_site_Å": 0.02, "largest_move_of_a_host_atom_Å": 0.23, "the_cell's_moment_μB": 0, "highest_filled_orbital": {"eV": 0.47, "percent_on_the_guest": 41}, "lowest_empty_orbital": {"eV": 2.0, "percent_on_the_guest": 29}}, "-1": {"nearest_atoms_Å": {"P": [2.32, 2.32, 2.33, 2.33]}, "guest_off_its_site_Å": 0.02, "largest_move_of_a_host_atom_Å": 0.23, "the_cell's_moment_μB": 1, "moment_on_the_guest_μB": 0.5, "highest_filled_orbital": {"eV": 1.4, "percent_on_the_guest": 34}, "lowest_empty_orbital": {"eV": 2.28, "percent_on_the_guest": 21}}}}, "DD-RSH-CAM": {"moments_and_shares": "Hirshfeld's and Voronoi's, in our DFT code", "nearest_atoms_of_the_replaced_atom_Å": {"P": [2.54, 2.54, 2.54, 2.54]}, "by_charge": {"+2": {"nearest_atoms_Å": {"P": [2.31, 2.31, 2.31, 2.31]}, "guest_off_its_site_Å": 0.02, "largest_move_of_a_host_atom_Å": 0.25, "the_cell's_moment_μB": 2, "moment_on_the_guest_μB": 1.37, "highest_filled_orbital": {"eV": -0.43, "percent_on_the_guest": 3}, "lowest_empty_orbital": {"eV": 1.16, "percent_on_the_guest": 44}}, "+1": {"nearest_atoms_Å": {"P": [2.31, 2.31, 2.31, 2.31]}, "guest_off_its_site_Å": 0.02, "largest_move_of_a_host_atom_Å": 0.24, "the_cell's_moment_μB": 1, "moment_on_the_guest_μB": 0.67, "highest_filled_orbital": {"eV": 0.01, "percent_on_the_guest": 42}, "lowest_empty_orbital": {"eV": 1.38, "percent_on_the_guest": 42}}, "0": {"nearest_atoms_Å": {"P": [2.31, 2.31, 2.31, 2.32]}, "guest_off_its_site_Å": 0.02, "largest_move_of_a_host_atom_Å": 0.24, "the_cell's_moment_μB": 0, "highest_filled_orbital": {"eV": 0.38, "percent_on_the_guest": 39}, "lowest_empty_orbital": {"eV": 2.16, "percent_on_the_guest": 28}}, "-1": {"nearest_atoms_Å": {"P": [2.31, 2.32, 2.33, 2.33]}, "guest_off_its_site_Å": 0.02, "largest_move_of_a_host_atom_Å": 0.24, "the_cell's_moment_μB": 1, "moment_on_the_guest_μB": 0.52, "highest_filled_orbital": {"eV": 1.36, "percent_on_the_guest": 33}, "lowest_empty_orbital": {"eV": 2.43, "percent_on_the_guest": 19}}}}}, "structure": {"host": {"relaxed_in": "r²SCAN", "relaxed_by": "our DFT code", "cell": {"a": 4.016, "c": 5.694}, "sites": [["In", "1a", 0, 0, 0], ["Al", "1c", 0.5, 0.5, 0.5], ["P", "2g", 0, 0.5, 0.2724]], "starting_structure": "a calculated one, made by putting other elements into a structure from the Materials Project or the Crystallography Open Database and relaxing it with the learned potential PET-OMat"}, "defect_in_r²SCAN": {"supercell_vectors_Å": [[-4.016, -8.033, -5.694], [4.016, -8.033, 5.694], [-8.033, 4.016, 5.694]], "the_16_nearest_atoms_from_the_guest_by_charge_Å": {"+2": [["P", 1.84, 0.01, -1.42], ["P", -1.84, 0.0, -1.43], ["P", 0.01, -1.87, 1.39], ["P", -0.01, 1.87, 1.4], ["Al", 2.05, 1.95, 2.82], ["Al", -2.04, -1.98, 2.82], ["Al", 2.06, -1.97, 2.82], ["Al", 1.97, -2.04, -2.84], ["Al", -2.05, 1.97, 2.84], ["Al", -1.95, 2.06, -2.86], ["In", -4.03, 0.01, 0.06], ["Al", -1.96, -2.06, -2.86], ["Al", 2.0, 2.06, -2.84], ["In", 4.05, -0.01, 0.03], ["In", 0.0, -4.06, -0.07], ["In", 0.03, 4.07, -0.06]], "+1": [["P", -0.01, -1.86, 1.41], ["P", -1.84, 0.0, -1.44], ["P", -0.01, 1.86, 1.41], ["P", 1.84, 0.01, -1.44], ["Al", 2.02, 1.97, 2.81], ["Al", 2.03, -1.98, 2.81], ["Al", -2.02, -1.98, 2.82], ["Al", 1.98, -2.02, -2.82], ["Al", -2.03, 1.98, 2.82], ["In", -4.0, 0.01, 0.04], ["Al", -1.96, 2.04, -2.83], ["Al", -1.97, -2.03, -2.84], ["Al", 1.99, 2.03, -2.82], ["In", 4.02, -0.01, 0.01], ["In", 0.0, -4.03, -0.05], ["In", 0.02, 4.04, -0.04]], "0": [["P", 0.0, -1.86, 1.4], ["P", -0.01, 1.85, 1.41], ["P", -1.85, 0.01, -1.43], ["P", 1.85, 0.0, -1.43], ["Al", 2.0, 1.97, 2.81], ["Al", 2.01, -1.98, 2.8], ["Al", -2.0, -1.99, 2.81], ["Al", 1.98, -2.01, -2.82], ["Al", -2.01, 1.98, 2.82], ["Al", -1.97, 2.01, -2.82], ["Al", 1.99, 2.0, -2.81], ["In", -3.99, 0.01, 0.02], ["Al", -1.98, -2.01, -2.83], ["In", 4.0, -0.01, -0.01], ["In", 0.01, 4.01, -0.01], ["In", 0.0, -4.01, -0.02]], "-1": [["P", 0.01, -1.81, 1.46], ["P", 0.01, 1.81, 1.46], ["P", -1.81, 0.0, -1.48], ["P", 1.81, -0.01, -1.48], ["In", -3.93, 0.0, -0.02], ["In", 0.01, 3.95, 0.02], ["In", 0.0, -3.95, 0.02], ["In", 3.95, -0.01, -0.05], ["Al", -1.97, 1.98, 2.83], ["Al", -1.98, -1.98, 2.82], ["Al", -1.97, 1.98, -2.84], ["Al", 1.98, 1.98, -2.84], ["Al", 1.99, -1.99, 2.83], ["Al", 1.99, 1.98, 2.83], ["Al", -1.97, -1.99, -2.85], ["Al", 1.99, -1.99, -2.85]]}}}, "notes": {"on all the methods": ["Charges from +4 to −4 were calculated, in a supercell of 48 atoms whose images lie 10.6 Å apart. There, at one mean-value k-point, away from Γ, VASP relaxed 61 defect structures with PBEsol, and then, with r²SCAN, the best at each charge that the defect held. A relaxation stops, often at its first step in the second functional, once it is predicted to gain under 4 meV more in the first or 8 meV in the second (16 after its first step), and that gain is counted. One that runs out of steps may have up to 50 meV left. The size correction (after Kumagai and Oba) uses a static permittivity of 10.9 to 11.0 by axis. Of the structures in PBEsol, 20 began from random distortions, at charges of +2, +1, 0, −1 and −2. Where PBEsol left other forms near the best there, the lowest few were relaxed in r²SCAN too. That stage found no clearly lower state that is counted.", "Only the nearest neighbours are listed, so longer bonds may be left out.", "Every value leaves out spin–orbit coupling, which in r²SCAN narrows the host's gap by 0.05 eV (3%). It is strong in the 5d shell of Re, so any level or spin that involves that shell is less sure.", "The host was relaxed with its symmetry kept. On a coarser k-mesh that both codes took, VASP's gap with the supercell's PAW files differs from our DFT code's in HSE06 by +0.003 eV (+0.1%), and in DD-RSH-CAM by +0.011 eV (+0.5%).", "DD-RSH-CAM's share of exact exchange comes from the electronic permittivity in r²SCAN, and wasn't made self-consistent. Fitted to the screening in the random-phase approximation on r²SCAN's bands, its inverse range is 1.22 Å⁻¹.", "The search can still miss a lower structure. In 91 settled defects of a random sample, twelve further random starting structures at each charge that they held lowered the least energy at some Fermi level by over 0.1 eV in 11, in r²SCAN's first supercell. The median of those falls was 0.4 eV (17% of the gap), and the largest 1.9 eV. Counting unstable charges too, 27 of 424 states fell by over 0.1 eV. This record's values include no such further random structures.", "To scale any error here, 0.1 eV is 4.4% of this crystal's gap in HSE06. The tests and other runs of ours that the methods' notes cite mostly used earlier builds of the programs."], "on r²SCAN": ["Aligned by the mean electrostatic potential, HSE06's valence-band top lies 0.27 eV below r²SCAN's, and its conduction-band bottom 0.08 eV above r²SCAN's, whose gap is 1.92 eV with the supercell's settings. Unless it is said below, a deep level stays put while those edges move, so its depth changes by that edge's shift.", "With r²SCAN, VASP also relaxed the states that are stable or nearly so in a larger supercell, of 96 atoms whose images lie 13.9 Å apart, and corrected them likewise. That changed their energies by +0.04 eV at +2, +0.08 eV at +1, +0.17 eV at 0, +0.23 eV at −1 and +0.35 eV at −2. The results include those changes, while the structures and the relaxation that follows a capture are the first cell's. Any other charge takes the change of the nearest one that was repeated. Counting from the valence-band top, the first cell alone gave (+2/+1) at 0.22 eV; (+1/0) at 0.75 eV; (0/−1) at 1.88 eV. A still larger cell might move the formation energy by up to as much again, either way.", "At a charge of +2, with two unpaired electrons and 81% of the atoms' spin on one Re, it has 4 P at 2.33 Å, where In had 4 P at 2.54 Å. At a charge of +1, with one unpaired electron and 77% of the atoms' spin on one Re, it has 4 P at 2.33 Å, where In had 4 P at 2.54 Å. At a charge of 0, it has 4 P at 2.33 Å, where In had 4 P at 2.54 Å. At a charge of −1, with one unpaired electron and 76% of the atoms' spin on one Re, it has 4 P at 2.34 Å, where In had 4 P at 2.54 Å.", "These energies put the crystal 14 meV per atom above its competing phases of other formulas, which is within the functional's error, so it is taken as level with them, which narrows the chemical potentials' range or fixes them.", "At a charge of +1 the defect can capture an electron from the conduction-band bottom, which frees 1.43 eV. The atoms then move, by 1.0 amu^½ Å in mass-weighted distance, and give 0.13 eV to phonons, so the emission peaks at 1.30 eV. Of that relaxation, 0.05 eV is the correction for the cell's size, mostly for the ions' polarisation beyond it. The motion and its forces are only those within the cell. They relax too little within the cell for the phonons' energy to be told from noise, but by a classical estimate the band is 0.19 eV wide at half its height at 300 K. As it came, that energy is 33 meV, for a Huang–Rhys factor of 3.9, which is only for information. The two states' parabolas cross 3.3 eV up, which is the classical barrier to capture without light. Any error in HSE06's gap passes into these energies. This isn't the light of a transition within Re's own d or f shells, which wasn't calculated. With so little relaxation the barrier can't be told from noise either. In our tests of an earlier version of this method in GaN, emission peaks were 0.15 to 0.9 eV too low, or 4 to 26% of its gap.", "Where Re has a partly filled d or f shell, its levels are less sure, since r²SCAN misplaces such a shell. That near the valence-band top, and at so high a charge, (+2/+1) may not lie in the gap at all, given the error of the correction for the cell's size.", "With the Fermi level at the valence-band top, the formation energy is 2.95 eV at a charge of +4 and 13.06 eV at −4. By these runs those charges are never stable, and in a larger cell the defect may not keep them.", "The size correction reaches 1.7 eV in the first supercell, so the energy at a charge of −3 is less sure.", "The chemical potentials rest on energies at 0 K in r²SCAN, by our DFT code, of the elements, the host and any competing phases, each relaxed within its symmetry and searched for lower magnetic states in small cells. Those phases were picked from lists of known and predicted crystals by earlier calculations and learned potentials' estimates, so one may have been missed. Unmeasured cells that seem to be only the host with a little of the guest weren't counted."], "on HSE06": ["Our DFT code then relaxed the perfect cell and eleven of the defect's structures in HSE06, on the same lattice. The perfect cell's atoms hardly moved. The valence-band top and the gap of 2.27 eV are HSE06's by our DFT code for the crystal's own cell, whose atoms were relaxed likewise, but on a k-mesh and with its symmetry kept. That hardly changed the gap.", "At each structure's end our DFT code searched for a lower electronic state, with the net spin free. The atoms were held in that search, so it can miss a state that is lower only once they have moved. For the states that count it found none more than 0.03 eV lower.", "With r²SCAN, VASP also relaxed the states that are stable or nearly so in a larger supercell, of 96 atoms whose images lie 13.9 Å apart, and corrected them likewise. That changed their energies by +0.04 eV at +2, +0.08 eV at +1, +0.17 eV at 0, +0.23 eV at −1 and +0.35 eV at −2. HSE06 wasn't run in that cell, and its energies at those charges are given the same changes. Any other charge takes the change of the nearest one that was repeated.", "As the Fermi level rises through the gap, the defect's charge goes from +2 to +1, then 0, then −1. (+2/+1) lies 0.13 eV above the valence-band top and 2.13 eV below the conduction-band bottom. (+1/0) lies 0.78 eV above the valence-band top and 1.49 eV below the conduction-band bottom. (0/−1) lies 1.91 eV above the valence-band top and 0.36 eV below the conduction-band bottom.", "Counting from the valence-band top, the study from r²SCAN's energies, in the same gap, has (+2/+1) at 0.27 eV; (+1/0) at 0.84 eV; (0/−1) at 1.93 eV.", "At a charge of +2, with two unpaired electrons and 64% of the atoms' spin on one Re, it has 4 P at 2.31 Å, where In had 4 P at 2.54 Å. At a charge of +1, with one unpaired electron and 63% of the atoms' spin on one Re, it has 4 P at 2.32 Å, where In had 4 P at 2.54 Å. At a charge of 0, it has 4 P at 2.32 Å, where In had 4 P at 2.54 Å. At a charge of −1, with one unpaired electron and 50% of the atoms' spin on one Re, it has 4 P at 2.33 Å, where In had 4 P at 2.54 Å.", "The defect's own relaxation in HSE06 gained 0.04 eV at +4, 0.02 eV at +3, 0.01 eV at +2, 0.01 eV at +1, 0.01 eV at 0, 0.01 eV at −1, 0.01 eV at −2, 0.01 eV at −3 and 0.03 eV at −4.", "At a charge of +1 the defect can capture an electron from the conduction-band bottom, which frees 1.49 eV. The atoms then move, by 1.1 amu^½ Å in mass-weighted distance, and give 0.11 eV to phonons, so the emission peaks at 1.38 eV. Of that relaxation, 0.05 eV is the correction for the cell's size, mostly for the ions' polarisation beyond it. The motion and its forces are only those within the cell. They relax too little within the cell for the phonons' energy to be told from noise, but by a classical estimate the band is 0.17 eV wide at half its height at 300 K. As it came, that energy is 35 meV, for a Huang–Rhys factor of 3.0, which is only for information. The two states' parabolas cross 4.5 eV up, which is the classical barrier to capture without light. Any error in HSE06's gap passes into these energies. This isn't the light of a transition within Re's own d or f shells, which wasn't calculated. With so little relaxation the barrier can't be told from noise either. This hybrid's light, as it's calculated here, wasn't checked against measurement.", "Where Re has a partly filled d or f shell, its levels are less sure, since its starting structures and spins come from semilocal functionals, and a hybrid too can misplace such a shell. That near the valence-band top, and at so high a charge, (+2/+1) may not lie in the gap at all, given the error of the correction for the cell's size."], "on DD-RSH-CAM": ["Our DFT code then relaxed the perfect cell and eleven of the defect's structures in DD-RSH-CAM, on the same lattice. The perfect cell's atoms moved by up to 0.01 Å, which gained 0.00 eV, and the defect's structures were given the same moves beforehand. The valence-band top and the gap of 2.38 eV are DD-RSH-CAM's by our DFT code for the crystal's own cell, whose atoms were relaxed likewise, but on a k-mesh and with its symmetry kept. That hardly changed the gap. DD-RSH-CAM's share of exact exchange falls from 100% at short range to 12% at long range, which is the inverse of the crystal's electronic permittivity, and is half way between at 0.4 Å.", "At each structure's end our DFT code searched for a lower electronic state, with the net spin free. The atoms were held in that search, so it can miss a state that is lower only once they have moved. For the states that count it found none more than 0.03 eV lower.", "With r²SCAN, VASP also relaxed the states that are stable or nearly so in a larger supercell, of 96 atoms whose images lie 13.9 Å apart, and corrected them likewise. That changed their energies by +0.04 eV at +2, +0.08 eV at +1, +0.17 eV at 0, +0.23 eV at −1 and +0.35 eV at −2. DD-RSH-CAM wasn't run in that cell, and its energies at those charges are given the same changes. Any other charge takes the change of the nearest one that was repeated.", "As the Fermi level rises through the gap, the defect's charge goes from +2 to +1, then 0, then −1. (+2/+1) lies 0.22 eV above the valence-band top and 2.15 eV below the conduction-band bottom. (+1/0) lies 0.85 eV above the valence-band top and 1.53 eV below the conduction-band bottom. (0/−1) lies 1.98 eV above the valence-band top and 0.39 eV below the conduction-band bottom.", "Counting from the valence-band top, the study from r²SCAN's energies, in HSE06's gap of 2.3 eV, has (+2/+1) at 0.27 eV; (+1/0) at 0.84 eV; (0/−1) at 1.93 eV. That puts (+2/+1) 2.00 eV, (+1/0) 1.43 eV and (0/−1) 0.33 eV below HSE06's conduction-band bottom.", "At a charge of +2, with two unpaired electrons and 68% of the atoms' spin on one Re, it has 4 P at 2.31 Å, where In had 4 P at 2.54 Å. At a charge of +1, with one unpaired electron and 67% of the atoms' spin on one Re, it has 4 P at 2.31 Å, where In had 4 P at 2.54 Å. At a charge of 0, it has 4 P at 2.31 Å, where In had 4 P at 2.54 Å. At a charge of −1, with one unpaired electron and 52% of the atoms' spin on one Re, it has 4 P at 2.32 Å, where In had 4 P at 2.54 Å.", "The defect's own relaxation in DD-RSH-CAM gained 0.05 eV at +4, 0.02 eV at +3, 0.01 eV at +2, 0.01 eV at +1, 0.01 eV at 0, 0.01 eV at −1, 0.02 eV at −2, 0.01 eV at −3 and 0.03 eV at −4.", "At a charge of +1 the defect can capture an electron from the conduction-band bottom, which frees 1.53 eV. The atoms then move, by 1.1 amu^½ Å in mass-weighted distance, and give 0.10 eV to phonons, so the emission peaks at 1.43 eV. Of that relaxation, 0.05 eV is the correction for the cell's size, mostly for the ions' polarisation beyond it. The motion and its forces are only those within the cell. They relax too little within the cell for the phonons' energy to be told from noise, but by a classical estimate the band is 0.17 eV wide at half its height at 300 K. As it came, that energy is 35 meV, for a Huang–Rhys factor of 2.9, which is only for information. The two states' parabolas cross 4.9 eV up, which is the classical barrier to capture without light. Any error in DD-RSH-CAM's gap passes into these energies. This isn't the light of a transition within Re's own d or f shells, which wasn't calculated. With so little relaxation the barrier can't be told from noise either. This hybrid's light, as it's calculated here, wasn't checked against measurement.", "Where Re has a partly filled d or f shell, its levels are less sure, since its starting structures and spins come from semilocal functionals, and a hybrid too can misplace such a shell. That near the valence-band top, and at so high a charge, (+2/+1) may not lie in the gap at all, given the error of the correction for the cell's size."]}, "run_times": ["HSE06 single point, with a search for lower states, in our DFT code, 2 runs (48 atoms): 51 to 178 s each on 8 vCPUs (AMD EPYC, Intel Xeon).", "HSE06 relaxation, with a search for lower states, in our DFT code, 12 runs (48 atoms): 47 to 1,129 s each on 8 vCPUs (AMD EPYC, Intel Xeon).", "HSE06 band edges of the host in our DFT code, 2 runs (4 atoms): 12 to 17 s each on 16 vCPUs (Intel Xeon).", "HSE06 relaxation of the host's own cell in our DFT code (4 atoms): 10 s on 8 vCPUs (Intel Xeon).", "DD-RSH-CAM single point, with a search for lower states, in our DFT code, 2 runs (48 atoms): 109 to 170 s each on 8 vCPUs (Intel Xeon).", "DD-RSH-CAM relaxation, with a search for lower states, in our DFT code, 12 runs (48 atoms): 112 to 1,940 s each on 8 vCPUs (AMD EPYC, Intel Xeon).", "DD-RSH-CAM band edges of the host in our DFT code, 2 runs (4 atoms): 14 to 15 s each on 16 vCPUs (Intel Xeon).", "DD-RSH-CAM relaxation of the host's own cell in our DFT code (4 atoms): 28 s on 8 vCPUs (Intel Xeon).", "HSE06 single point of a reference in our DFT code, 2 runs (1 to 2 atoms): 15 to 20 s each on 8 vCPUs (AMD EPYC).", "r²SCAN single point, with a search for lower states, in our DFT code, 5 runs (48 atoms): 30 to 105 s each on 8 vCPUs (AMD EPYC, Intel Xeon).", "r²SCAN single point of a reference in our DFT code, 2 runs (1 to 2 atoms): 10 to 13 s each on 8 vCPUs (Intel Xeon).", "G₀W₀ of the host in our DFT code (4 atoms): 7 s on 16 vCPUs (AMD EPYC).", "G₀W₀ of a doped supercell in our DFT code (48 atoms): 51 s on 16 vCPUs (AMD EPYC)."]}